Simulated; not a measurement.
{"formula": "NaCa2InF8", "space_group": "Pmmm", "property": "band gap", "method": {"name": "HSE06, without phonons or spin–orbit coupling, but for the values that name the coupling", "program": "dft"}, "notes": ["Coordinates of k are in the reciprocal axes of the conventional cell."], "values": {"band_gap_eV": 6.17, "gap_type": "direct", "valence_top_at": "Γ", "conduction_bottom_at": "Γ", "least_direct_gap_eV": 6.17, "band_gap_with_spin_orbit_eV": 6.18}, "structure": {"cell": {"a": 3.839, "b": 5.358, "c": 7.571}, "sites": [["Na", "1a", 0, 0, 0], ["Ca", "2t", 0.5, 0.5, 0.2387], ["In", "1c", 0, 0, 0.5], ["F", "2o", 0.5, 0.2556, 0], ["F", "2p", 0.5, 0.231, 0.5], ["F", "4u", 0, 0.2468, 0.2786]], "relaxed_in": "r²SCAN", "starting_structure": "a calculated one from the Alexandria database"}, "ground_state": {"method": "r²SCAN", "program": "dft", "energy_above_hull_meV_per_atom": 30, "band_gap_eV": 4.77, "magnetic_order": "none"}, "notes_on_the_results": {"notes": ["The valence bands are as high at the zone-boundary point k = (0, 0, 0.5), to within 0.01 eV.", "The gap with spin–orbit coupling is HSE06's, plus the 0.01 eV that the coupling adds to the gap in r²SCAN on this structure."], "on_the_method": {"known_error": "In our tests on 19 halides to which it gave over 6 eV, HSE06 was 2 eV narrower than the measured gap on average."}}, "run_times": {"this_property": ["HSE06 single point (12 atoms, 32 k-points): 14 s on 16 vCPUs (Intel Xeon).", "r²SCAN+SOC single point with band energies (12 atoms, 60 k-points, with a search for the band edges over many further k-points): 11 s on 16 vCPUs (Intel Xeon).", "Together these used 6.7 vCPU-minutes.", "Of these, the runs added for a study of the band edges with spin–orbit coupling (methods run: r²SCAN+SOC) used 2.9 vCPU-minutes.", "A calculation may also rest on runs that weren't added for it."]}}